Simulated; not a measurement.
{"formula": "Ti2Zn5Al", "space_group": "Pbam", "property": "relaxed structure and formation energy", "method": {"name": "r²SCAN", "program": "dft", "known_error": "On alloys and other crystals with few anions or none in our tests, it missed measured formation enthalpies by 0.05 eV per atom and volumes by 1.5% on average. Its competing phases and elements may have used any of our builds. Put on one zero, their energies agreed within 0.13 meV per atom in nine of ten, but about one magnetic run in fifty ended in another state."}, "notes": ["A learned potential took the relaxation's first steps, and DFT finished it. No distortion of lower symmetry was looked for, except any that an order of spins or orbitals brings, so the crystal may be unstable against one.", "The hull is built from a list of measured and predicted phases of these elements, in the same method. Most of those were relaxed by a learned potential and then loosely by DFT, which in a few left the potential's cell as it was.", "In our tests the cohesive energies of 22 transition metals missed by 0.4 eV per atom on average, and a compound carries its elements' errors in proportion.", "The states at the Fermi level are averaged over about 0.1 eV.", "A label such as Zn1 counts that element's sites, in the structure's order.", "The formation energy is relative to ω-Ti (lower in r²SCAN than its usual form), hcp Zn and fcc Al.", "Our list of phases has no other structure of this formula, so none was compared."], "values": {"formation_energy_eV_per_atom": -0.291, "energy_above_hull_meV_per_atom": 0, "cohesive_energy_eV_per_atom": 2.83, "band_gap_eV": 0.0, "states_at_fermi_level_per_eV_per_atom": 0.48, "unenhanced_sommerfeld_coefficient_mJ_per_K2_per_mol_of_atoms": 1.14, "density_g_per_cm3": 6.37, "volume_Å3_per_atom": 14.66, "magnetic_order": "none", "dimensions_of_bonding": 3, "is_polar": false, "nearest_neighbours_Å": {"Ti–Al": 2.72, "Zn–Zn": 2.72}, "neighbours": {"Ti": "2 Al at 2.72 Å and 10 Zn (7 at 2.75 and 3 at 2.76 Å) [cuboctahedron]", "Zn1": "6 Zn (4 at 2.73 and 2 at 2.74 Å), 2 Al at 2.75 Å and 4 Ti at 2.76 Å [cuboctahedron]", "Zn2": "6 Zn (2 at 2.72, 2 at 2.73 and 2 at 2.75 Å), 4 Ti (3 at 2.75 and 1 at 2.76 Å) and 2 Al at 2.77 Å [cuboctahedron]", "Zn3": "7 Zn (2 at 2.72, 1 at 2.74 and 4 at 2.75 Å), 4 Ti at 2.75 Å and 1 Al at 2.77 Å [cuboctahedron]", "Al": "4 Ti at 2.72 Å and 8 Zn (2 at 2.75 and 6 at 2.77 Å) [cuboctahedron]"}, "shortest_distances_of_other_pairs_Å": {"Ti–Ti": 3.81, "Al–Al": 3.87}, "lowest_mixture_of_other_formulas": [{"formula": "TiZn2Al", "space_group": "P4/mmm", "share_of_atoms": 0.5, "formation_energy_eV_per_atom": -0.357, "structure_is_from": "Alexandria"}, {"formula": "TiZn2", "space_group": "P6_3/mmc", "share_of_atoms": 0.31, "formation_energy_eV_per_atom": -0.29, "structure_is_from": "the Materials Project"}, {"formula": "Ti5Zn39", "space_group": "C2/m", "share_of_atoms": 0.19, "formation_energy_eV_per_atom": -0.119, "structure_is_by_analogy": true}], "energy_above_that_mixture_meV_per_atom": -1}, "structure": {"cell": {"a": 5.505, "b": 11.011, "c": 3.869}, "sites": [["Ti", "4g", 0.2428, 0.3766, 0], ["Zn", "2b", 0, 0, 0.5], ["Zn", "4g", 0.243, 0.1264, 0], ["Zn", "4h", 0.0047, 0.7513, 0.5], ["Al", "2d", 0, 0.5, 0.5]], "relaxed_in": "r²SCAN", "before_relaxation": {"source": "a guess, made by putting other elements into another crystal's structure, and relaxing or resizing it with learned potentials", "space_group": "Pbam", "cell": {"a": 5.493, "b": 10.972, "c": 3.878}, "sites": [["Ti", "4g", 0.2452, 0.3762, 0], ["Zn", "2b", 0, 0, 0.5], ["Zn", "4g", 0.244, 0.1265, 0], ["Zn", "4h", 0.0025, 0.7519, 0.5], ["Al", "2d", 0, 0.5, 0.5]]}}, "notes_on_the_results": {"notes": ["The relaxed crystal is itself among the listed phases, one built by analogy with a form of Ti₂Rh₅Al.", "No lower state came from starting with parallel or opposed spins."]}, "run_times": {"relaxation_and_ground_state": ["The learned potential PET-MAD, first guess at the structure, which DFT may not use (16 atoms): 17 s on 4 vCPUs (AMD EPYC).", "r²SCAN single point, 3 runs (16 atoms): from 11 s (140 k-points, light settings) to 26 s (48 k-points, spin-polarised) on 4 vCPUs, summing to 58 s.", "r²SCAN single point, 9 runs: from 9 s (16 atoms, 140 k-points, spin-polarised, light settings) to 20 s (32 atoms, 80 k-points, spin-polarised, light settings) on 16 vCPUs (AMD EPYC), summing to 2.0 min.", "r²SCAN relaxation (16 atoms, 180 k-points, 5 steps): 13 s on 16 vCPUs (AMD EPYC).", "r²SCAN single point with band energies (16 atoms, 180 k-points, bands at 195 k-points): 16 s on 16 vCPUs (AMD EPYC).", "Together these used 44 vCPU-minutes."]}}